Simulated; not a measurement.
{"formula": "Tl2Mn(SeO4)2·6H2O", "space_group": "P2_1/c", "property": "effective masses", "method": {"name": "r²SCAN+U without spin–orbit coupling or phonons, as the bare bands' conductivity masses, averaged over each edge's carriers at 300 K", "program": "The DFT code and BoltzTraP2 26.3.1"}, "notes": ["A carrier's mass is the harmonic mean over directions.", "The distance to the next band is the least at one k-point, among the states within 0.1 eV of the edge.", "A density-of-states mass is that of one band with both spins which would hold as many carriers.", "Spin–orbit coupling on its heavy atoms can change the masses markedly.", "The moments are held in their order, which a real crystal may have lost at 300 K. Another order, even of nearly the same energy, can halve or double a heavy mass.", "Values are capped at 50 mₑ. A heavier mass is only rough, and the interpolation's noise can make it far too light.", "These masses can depend strongly on the U, and with the same U two codes differed by a quarter in one of our tests. Real carriers in such a crystal may hop as small polarons, which are left out.", "Coordinates of k are in the reciprocal axes of the conventional cell.", "The remaining notes are on the crystal's structure and ground state.", "In our tests on oxides of divalent Mn or Ni, the gap in r²SCAN with a U was mostly too narrow, by up to 1.8 eV.", "With spin–orbit coupling a gap in r²SCAN+U is usually too narrow, so it needn't be nearer the real one than the gap without.", "r²SCAN+U can choose the wrong magnetic order, or give one to a crystal that really has none."], "caution": "Some of these results are doubtful; see the notes after them.", "structure": {"cell": {"a": 6.339, "b": 12.655, "c": 9.39, "beta": 104.95}, "sites": [["Tl", "4e", 0.3485, 0.1564, 0.6412], ["Mn", "2a", 0, 0, 0], ["H", "4e", 0.0015, 0.1907, 0.8526], ["H", "4e", 0.0685, 0.6016, 0.7678], ["H", "4e", 0.1041, 0.1234, 0.2546], ["H", "4e", 0.3242, 0.0867, 0.2205], ["H", "4e", 0.3367, 0.6449, 0.5226], ["H", "4e", 0.3458, 0.5613, 0.4009], ["Se", "4e", 0.266, 0.6324, 0.0877], ["O", "4e", 0.0316, 0.6755, 0.1128], ["O", "4e", 0.0302, 0.1171, 0.8299], ["O", "4e", 0.1732, 0.1084, 0.1748], ["O", "4e", 0.2262, 0.5643, 0.9343], ["O", "4e", 0.3037, 0.5708, 0.4935], ["O", "4e", 0.3908, 0.555, 0.2258], ["O", "4e", 0.4285, 0.7337, 0.0835]], "relaxed_in": "r²SCAN+U (U = 1.7 eV on Mn)", "starting_structure": "a calculated one from the Open Quantum Materials Database"}, "values": {"electron_mass_mₑ": 1.2, "electron_masses_by_direction_mₑ": {"at 2° from [101]": 0.91, "at 21° from [10−1]": 0.99, "along b": 2.6}, "electron_density_of_states_mass_mₑ": 1.2, "effective_density_of_conduction_states_at_300_K_per_cm3": 3.4e+19, "conduction_bottom_at": "zone-boundary point k = (0.5, 0, 0)", "distance_to_the_next_conduction_band_of_its_spin_eV": 0.0, "distance_to_the_conduction_bottom_of_the_other_spin_eV": 0.0, "hole_mass_mₑ": "over 50", "hole_masses_by_direction_mₑ": {"at 2° from a": 22, "at 2° from the normal to the ab plane": "over 50", "along b": "over 50"}, "hole_density_of_states_mass_mₑ": 12, "effective_density_of_valence_states_at_300_K_per_cm3": 1e+21, "valence_top_at": "zone-boundary point k = (0.5, 0.5, 0)", "distance_to_the_next_valence_band_of_its_spin_eV": 0.0, "distance_to_the_valence_top_of_the_other_spin_eV": 1.3}, "ground_state": {"method": "r²SCAN+U", "program": "dft", "energy_above_hull_meV_per_atom": 3, "magnetic_order": "ferromagnetic", "kind_of_order_is_decided_in_this_method": false}, "notes_on_the_results": {"notes": ["The valence band comes within 0.02 eV of its top at the zone-boundary point k = (0.5, 0, 0) too.", "Holes, whose edge lies at the zone-boundary point k = (0.5, 0.5, 0): 21.7 mₑ at 2° from a, 120 at 2° from the normal to the ab plane and 290 along b, with a harmonic mean of 52. Their band comes within 0.02 eV of that edge at the zone-boundary point k = (0.5, 0, 0), where the gap counts as direct. Their density-of-states mass, that of one band with both spins which would hold as many carriers as all their valleys do, is 11.8 mₑ. Two bands of one spin meet at the edge, to within 5 meV. The other spin's edge lies about 1.30 eV lower.", "The remaining notes are on the crystal's structure and ground state.", "The magnetic order is undecided, since the lowest states are too close to rank with confidence.", "The ground state's band edges weren't searched for again with spin–orbit coupling, so its gap with that may be too wide."], "on_the_method": {"known_error": "We have no test on magnets or on bands as narrow as its holes', whose masses depend strongly on the functional and the U, and whose real carriers often hop as small polarons."}}, "run_times": {"this_property": ["r²SCAN+U single point with band energies, 9 runs (62 atoms, 63 k-points, spin-polarised): from 40 s (bands at 1 k-point) to 3.8 min (bands at 160 k-points) on 16 vCPUs (AMD EPYC), summing to 24 min.", "BoltzTraP2, band interpolation and Boltzmann transport (62 atoms, 12 bands, 437 irreducible k-points): 14 s on 4 vCPUs (AMD EPYC).", "Together these used 6.3 vCPU-hours."]}}